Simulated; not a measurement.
{"what": "Modifying a surface, as before an etch: N replaced by 3 F, on AlN(0001), with three F for every four top Al atoms", "coverage": "3 exchanges in the cell, which is 3.0 per nm², or 1/4 for each (1×1) cell of the unreconstructed face", "series": "The coverage changes, through 1, 2, 3, 4 and 6 in the cell.", "method": "Plane-wave PAW DFT in our DFT code, with a smooth cutoff centred on 570 eV, a Γ-centred 2×2 mesh, a dipole correction, and Gaussian smearing of 0.02 eV, extrapolated to zero. Slabs and gases were relaxed in r²SCAN+rVV10. RPBE, rev-vdW-DF2 and HSE06 are single points on the r²SCAN+rVV10 structures and lattice, and of those only rev-vdW-DF2 has dispersion. The cell keeps the untreated lattice, so a modified layer can be strained. Energies have no zero-point, thermal or spin–orbit terms, and none is a barrier. Each slab's energy had a search for lower electronic states, spin-polarised ones included (a lighter one in HSE06). Each gas is the lowest of a few shapes, in each functional's own lowest spin, which needn't be the measured ground state.", "starting_surface": "Al₄₈F₉H₉N₄₈, over 100.1 Å². The slab was cut from the bulk crystal, with 4 bilayers, and H on three in four of the back's N atoms, which fills its bands. The lowest 2 bilayers and those H are held. The top's arrangement is the lowest in DFT of several that annealing with the learned potential PET-MAD-S proposed. The slab is undoped, so the field of the crystal's spontaneous polarisation isn't screened by carriers. Its lowest empty level lies at its back, which narrows its gap and can take an adsorbate's electron. In the pattern that was calculated for this cell, two F in three lean into uneven bridges.", "search": "Basin hopping with short anneals, on the learned potentials PET-MAD-XS and PET-MAD-S (1.6), which have no spin, tried 7,641 structures, with the added atoms on the surface, in its bonds and beneath it. From the lowest, 400 more were tried on another learned potential. The lowest structures on like materials were also tried here, first on a learned potential. The surface's own atoms could move, but none was added or lost beyond the exchange, which fixes only the net composition. A structure didn't count if a molecule had come off, if two like added atoms had bonded, if one lay among the held atoms, or if it stood over 6 Å above the starting top. DFT calculated 20 of them and relaxed 19, with PET-MAD-S choosing the optimiser's steps. The lowest in this cell needn't be the real surface's form, nor one that it can reach.", "known_errors": "This surface's values haven't been checked against measurements. On elemental metals, r²SCAN+rVV10 overbound 14 measured adatoms by a mean 12% of their bonds (0.41 eV), and RPBE erred by 5%. Against nine measured enthalpies of reactions among main-group gases, the bare electronic energies were off by a mean 2% (0.16 eV) in r²SCAN+rVV10, 8% in RPBE, 5% in rev-vdW-DF2 and 2% in HSE06. Against four of tungsten's fluorides, which also lack spin–orbit coupling, r²SCAN+rVV10 overbound by a mean 7% (0.9 eV). Removal energies haven't been checked against measurements, and aren't etch rates. They can jump by several eV between coverages, with how well the hole heals. Of about 1,600 whose remaining atoms another calculation also reached, a fifth were over 10% lower with the rest in its lowest known form. RPBE's removal energies can be far below the others'. In one test each on Si, TiN and HfO₂, relaxing the slabs in RPBE at its own volume raised them by 1, 5 and 19% (up to 0.65 eV), which closed under a fifth of that difference. A second search, twice as hard and from another seed, ended over 0.05 eV a cell above or below the first in 3 of 78 plain overlayers, and in 33 of 76 rebuilt layers. Those 33 differed by a median 3% of the mean reaction energy (0.04 eV), and four by over 10%. On the same structures and one k-point, VASP differed from our DFT code by a mean 0.7% in both 173 reaction energies (0.01 eV) and 100 removal energies (0.03 eV). Lower structures can still have been missed. A rebuilt layer's shift of levels depends on the structure that its search ended in, which all the methods share. In 76 such layers a second search moved it by a mean 22% (0.24 eV) in r²SCAN+rVV10, and by up to 2 eV, with a change of sign. It moved 78 plain overlayers' shifts by a mean 4%, and seven of those by 0.05 to 0.5 eV.", "lowest_structure_in_r²SCAN+rVV10": "Back bonds broken in the cell, besides those of the atoms that were exchanged: 2 (2 of them to the starting surface's bridging OH, NHₓ or F). Added atoms that lie beneath a neighbour: 5. Atoms other than H, N, O, S and halogens that lie over 1.2 Å from the starting places that they best match: 1 Al (up to 6.0 Å; 1 lifted by over 1.5 Å, and at most 2.5). New bonds among the surface's own atoms: 3 Al–F.", "reaction_energies_eV (negative is downhill)": [{"reaction": "N(surface) + 3 HF(g) → 3 F(surface) + NH₃(g)", "mean_from_the_starting_surface": {"r²SCAN+rVV10": -4.83, "RPBE": -3.54, "rev-vdW-DF2": -4.22, "HSE06": -4.16}, "methods_on_its_sign": "they agree", "mean_from_2_to_3_in_the_cell": {"r²SCAN+rVV10": -5.08, "RPBE": -3.55, "rev-vdW-DF2": -4.45, "HSE06": -4.23}}, {"reaction": "N(surface) + 3/2 F₂(g) → 3 F(surface) + 1/2 N₂(g)", "mean_from_the_starting_surface": {"r²SCAN+rVV10": -12.27, "RPBE": -10.83, "rev-vdW-DF2": -11.51, "HSE06": -11.77}, "methods_on_its_sign": "they agree"}], "taking_off_an_atom": {"about": "The energy to take one atom of the surface into the gas, alone or with ligands from within 5 Å. PET-MAD-S ranked up to 12 unlike atoms that have enough within that reach, mostly with only their own and the nearest others, and DFT relaxed what the easiest of those left behind. That had no further search, so each value is an upper bound on its reaction's energy in this cell. A lone atom was taken from a modified site. Bonds and moves are net changes, since a like atom can drop into the hole. Only these products were tried.", "from_this_surface": [{"leaves_as": "AlF₃(g)", "its_unpaired_electrons_in_r²SCAN+rVV10": 0, "energy_eV": {"r²SCAN+rVV10": 3.2, "RPBE": 1.14, "rev-vdW-DF2": 2.36, "HSE06": 2.49}, "methods_on_the_sign": "they agree", "bonds_cut": {"Al–F": 5}, "net_bonds_gained_by_the_rest": {"Al–F": 4}, "its_ligands": "It had 3 of its 3 ligands, but by the net change it left 1 of those behind, and took 1 from other atoms.", "atoms_tried": 12, "largest_move_of_the_rest_Å": 1.49}]}, "the_modified_layer": {"about": "All in r²SCAN+rVV10, as means over each group. For the surface's own atoms, two numbers are the values before and after the modification. Bonds are judged by distance. A back bond joins two of the starting surface's atoms, other than H and terminal groups, and counts as broken once it's 25% longer or another atom has gone into it. ICOHP (more negative for a stronger covalent bond, and not a bond energy) and the bond order ICOBI come from our DFT code's own, still provisional projection, and compare only between bonds of the same elements. Bader's charges are left out where their basins are in doubt. Löwdin's depend on the projection, and show only trends. The starting surface already has atoms like the added ones, so which count as added, here and in the structure, goes only by matching their places, and differs from the net change. That also counts any contact that has only slipped across our limit for a bond, with hardly a move.", "added_atoms": [{"atoms": "5 F, bonded to 2 Al, with at least one of those over 0.6 Å above it", "height_over_those_Å": 0.35, "Bader_charge_e": -0.92, "Löwdin_charge_e": -0.45, "F–Al": {"length_Å": 1.842, "range_Å": [1.74, 2.04], "ICOHP_eV": -4.93, "ICOBI": 0.36}}, {"atoms": "2 F, bonded to 2 Al", "height_over_those_Å": 0.81, "Bader_charge_e": -0.9, "Löwdin_charge_e": -0.47, "F–Al": {"length_Å": 1.88, "ICOHP_eV": -4.73, "ICOBI": 0.36}}, {"atoms": "2 F, bonded to 1 Al", "height_over_those_Å": 1.61, "Bader_charge_e": -0.87, "Löwdin_charge_e": -0.53, "F–Al": {"length_Å": 1.654, "range_Å": [1.63, 1.68], "ICOHP_eV": -7.61, "ICOBI": 0.62}}], "net_change_in_the_count_of_F_atoms, by_their_bonds_to_atoms_other_than_H": {"F with 1": -1, "F with 2": 10}, "lowest_and_highest_added_atom_over_the_starting_top_Å": [-2.68, 2.31], "mean_distance_to_the_nearest_like_added_atom_Å": {"F": 2.63}, "the_surface's_atoms": [{"atoms": "7 Al, bonded to 1 F of the added atoms", "rise_Å": 0.07, "Bader_charge_e": [2.52, 2.54], "change_of_Löwdin_charge_e": 0.06, "back_bonds_an_atom": {"before": 4.3, "kept": 3.3, "broken": 0.3, "lost_in_the_exchange": 0.7}, "kept_back_bonds": {"to": "F, N", "length_Å": [1.922, 1.912], "ICOHP_eV": [-5.2, -5.4], "ICOBI": [0.548, 0.557]}}, {"atoms": "3 Al, bonded to 2 F of the added atoms", "rise_Å": 0.26, "Bader_charge_e": [2.53, 2.59], "change_of_Löwdin_charge_e": 0.11, "back_bonds_an_atom": {"before": 4.0, "kept": 3.0, "lost_in_the_exchange": 1.0, "new": {"F": 0.3}}, "kept_back_bonds": {"to": "F, N", "length_Å": [1.954, 1.948], "ICOHP_eV": [-4.89, -4.9], "ICOBI": [0.509, 0.472]}}, {"atoms": "1 lifted Al, bonded to 3 F of the added atoms", "rise_Å": 2.48, "Bader_charge_e": [2.53, 2.64], "change_of_Löwdin_charge_e": 0.36, "back_bonds_an_atom": {"before": 4.0, "kept": 1.0, "lost_in_the_exchange": 3.0}, "kept_back_bonds": {"to": "F", "length_Å": [1.837, 1.859], "ICOHP_eV": [-5.15, -4.69], "ICOBI": [0.401, 0.358]}}], "broken_back_bonds_in_the_cell": 2}, "levels_eV": {"about": "The edges are the highest filled and lowest empty levels on the mesh, from the vacuum over the top face. The whole slab's are often states of its untreated back, so the upper half's take only levels with a third or more of their weight above about the starting slab's middle, and can jump by 1 eV or more as a level crosses that share. They are a thin slab's, which may be surface states, and aren't the bulk's ionisation energy or electron affinity.", "edges": {"r²SCAN+rVV10": {"before": {"whole_slab": [-8.36, -4.85], "upper_half": [-8.36, -3.7]}, "after": {"whole_slab": [-8.38, -5.3], "upper_half": [-8.38, -3.57]}}, "HSE06": {"before": {"whole_slab": [-9.02, -5.02], "upper_half": [-9.02, -3.43]}, "after": {"whole_slab": [-9.08, -5.51], "upper_half": [-9.08, -3.54]}}}, "rise_of_the_vacuum_level_over_the_held_atoms'_potential": {"r²SCAN+rVV10": 0.45, "RPBE": 0.41, "rev-vdW-DF2": 0.41, "HSE06": 0.49}}, "other_structures": {"others_that_r²SCAN+rVV10_relaxed_to_within_0.01_to_0.2_eV_a_cell": 10, "some_with_other_sites_or_bonds (which needn't be the next lowest)": [{"r²SCAN+rVV10_energy_above_this_one_eV_a_cell": 0.09, "added_atoms": "4 F bonded to 2 Al, with at least one of those over 0.6 Å above it; 3 F bonded to 2 Al; 2 F bonded to 1 Al. Broken bonds of the surface's own: 2. New ones: 3."}]}, "structure": {"about": "Relaxed in r²SCAN+rVV10, in Cartesian Å, and without its 57 deepest atoms.", "cell": [[10.752, 0.0, 0.0], [-5.376, 9.311, 0.0], [0.0, 0.0, 30.0]], "added": ["F 5.70 1.03 15.11", "F -0.40 8.78 12.88", "F 7.19 0.32 12.76", "F 2.09 0.43 12.67", "F 7.83 4.75 12.28", "F 2.13 4.68 12.15", "F -1.51 6.30 10.18", "F 0.83 4.41 10.17", "F 8.70 3.41 10.13"], "others": ["Al 5.75 1.05 13.49", "F 6.47 2.70 13.00", "F 4.35 1.76 12.66", "F 4.96 9.17 12.57", "F 2.96 7.38 12.55", "F 5.46 6.40 12.52", "F 0.38 2.76 12.43", "F 0.22 6.33 12.26", "F -2.39 7.16 12.19", "F 8.72 2.22 12.10", "Al -0.64 1.28 11.51", "Al 6.93 6.17 11.51", "Al 1.89 6.44 11.48", "Al -0.77 7.73 11.41", "Al 7.23 3.22 11.41", "Al 4.49 7.75 11.34", "Al 1.65 3.08 11.23", "Al -3.48 9.26 11.08", "Al 7.25 0.08 10.97", "Al 4.45 1.55 10.89", "Al 4.38 4.67 10.79", "N -4.45 7.72 10.52", "N 6.19 4.63 10.51", "N 6.31 1.65 10.50", "N 0.96 7.83 10.50", "N 9.02 0.02 10.47", "N 3.46 3.09 10.46", "N -1.70 9.23 10.44", "N 3.53 6.23 10.44", "N 0.93 1.50 10.43", "Al 6.27 7.74 8.66", "Al 0.91 7.78 8.64", "Al 6.28 4.65 8.63", "Al 8.99 0.00 8.62", "Al 6.29 1.58 8.60", "Al 0.89 1.52 8.60", "Al 3.56 6.25 8.59", "Al -1.78 9.27 8.58", "Al 3.54 3.09 8.55", "Al -1.77 6.23 8.45", "Al 8.93 3.12 8.43", "Al 0.89 4.64 8.42", "N 4.47 4.66 7.98", "N 4.48 1.55 7.98", "N -3.57 6.19 7.98", "N 7.18 0.01 7.97", "N 1.77 6.21 7.96", "N -3.58 9.29 7.96", "N -0.90 1.58 7.95", "N 4.49 7.76 7.95", "N 1.77 3.08 7.93", "N 7.15 3.12 7.93", "N -0.86 7.76 7.93", "N -0.90 4.66 7.93"]}, "beyond_DFT": {"method": "The RPA is exact exchange and the random-phase approximation's correlation on PBEsol's orbitals, in our DFT code, as single points without spin on the r²SCAN+rVV10 structures, and rSE adds renormalised single excitations. The slabs have one shifted k-point, or 2×2 where that needed a large correction, and 10 Å or more of vacuum, and the response a cutoff of 200 eV, with our DFT code's own corrections for the mesh and that cutoff. A 2×2 mesh moved three such energies by at most 2%, and six with large corrections by 1 to 22% (about 0.02 eV at most). 400 eV moved three on Si(100) by about 1%. These values haven't been checked against measurements.", "k_mesh": "1×1", "reaction": "N(surface) + 3 HF(g) → 3 F(surface) + NH₃(g)", "mean_from_the_starting_surface_eV": {"RPA": -4.36, "RPA+rSE": -4.65}}, "run_times": ["r²SCAN+rVV10 relaxation of the starting surface in our DFT code, with other functionals' single points (114 atoms): 636 s on 16 vCPUs (Intel Xeon).", "r²SCAN+rVV10 relaxations of a gas in our DFT code, with other functionals' single points, 5 runs (2 to 4 atoms): 56 to 1,851 s each on 8 vCPUs (AMD EPYC).", "relaxations with the treatment undone, on the learned potential PET-MAD-S (1.6): 250 s on 16 vCPUs (AMD EPYC 9755).", "HSE06 single points in our DFT code, from r²SCAN+rVV10's states, 2 runs (114 to 120 atoms): 40 to 49 s each on one H100.", "basin hopping on the learned potentials PET-MAD-XS and PET-MAD-S (1.6), 2 runs (120 atoms): 1,996 to 2,387 s each on 16 vCPUs (AMD EPYC, Intel Xeon).", "random changes to structures, with no calculation, 2 runs: 10 to 12 s each on 4 vCPUs (AMD EPYC).", "relaxations with a learned potential, and not DFT, 3 runs (120 atoms): 3 to 28 s each on one shared H100.", "r²SCAN+rVV10 relaxations of a coverage's candidates in our DFT code, with other functionals' single points (120 atoms): 1,728 s on 16 vCPUs (AMD EPYC).", "r²SCAN+rVV10 relaxations of the surfaces that products leave behind, in our DFT code, with other functionals' single points (116 atoms): 440 s on 16 vCPUs (AMD EPYC).", "the RPA on PBEsol's orbitals, in our DFT code, 2 runs (114 to 120 atoms): 42 to 44 s each on one H100.", "the RPA on PBEsol's orbitals, in our DFT code, 2 runs (2 to 4 atoms): 10 to 11 s each on one H200."]}